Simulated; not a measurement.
{"material": "amorphous Si₀.₆B₀.₄O₁.₈ on 4H-SiC", "family": "amorphous insulators on GaN and silicon carbide", "design": {"channel": "4H-SiC", "host": "Si", "guest": "B", "share": 0.4, "nitrogen": 0}, "what": "one cell of amorphous Si₀.₆B₀.₄O₁.₈", "formula": "B18O81Si27", "method": "Quenched from the melt with the learned potential PET-MAD, which also gave the vibrations, and relaxed with its cell in r²SCAN (our DFT code). The gap with vibrations is from one snapshot, so its difference from the gap at rest is noisy. A gap is at Γ. It passes over one filled level for every 20 anions, and up to as many empty ones that are spread over fewer than ten atoms. The optical permittivity is from r²SCAN in VASP.", "check_against_measurements": {"summary": "Barriers for holes were compared with 18 photoemission values from three groups, mostly of simple oxides on GaN. A change of insulator within one group's values was 0.63 eV off, against 1.03 eV for predicting no change, but among the metal oxides alone it was hardly better than predicting no change. Barriers for electrons failed the same check (1.6 eV off, no better than no change), and oxynitrides, the interface's own dipole and the other properties are unchecked.", "properties": {"barrier for holes": {"bar": "missed, with an error in a change of 0.63 eV, where 0.5 was allowed and predicting no change gives 1.03", "least_change_taken_as_resolved": "0.65 eV"}}, "failed": {"barrier for electrons": "an error in a change of 1.63 eV, against a bar of 0.50 and 1.60 for predicting no change"}}, "known_limit": "Against 12 measured cases on GaN and SiC, ten of this method's conduction edges were within about 0.8 eV, as often high as low. MgO's was about 3 eV too low, and that of an oxide of Al and Ti 1.5 eV too high. So a change in the barrier for electrons between insulators was no better than predicting none.", "caveats": ["By our own rule, a cell is partly crystallised if its cations' strongest Bragg peak is over half a perfect crystal's. Glassy ones have 0.15 to 0.4 of it, and some lie between.", "The hybrid's gaps of these glasses can miss those of real films by about 2 eV either way. Silica's is 9.9 eV against a measured 8.9 (Afanas'ev and Stesmans, 2000), and MgO's barriers on GaN are 2.3 eV for holes and 0.1 for electrons, against a measured 1.2 and 2.8 (Supardan and colleagues, 2019)."], "quench_ps": 13.8, "partly_crystallised": false, "density_g_cm3": 2.015, "optical_permittivity_zz": 2.057, "gap_ev": {"r2scan": 6.297, "hse06": 7.406, "dielectric_dependent_pbe0": 10.596, "dielectric_dependent_pbe0_with_vibrations": 10.276}, "cations": {"B": {"anions_around": 2.889, "median_bond_angstrom": 1.366}, "Si": {"anions_around": 4.0, "median_bond_angstrom": 1.621}}, "largest_force_left_ev_angstrom": 0.062, "structure_from_learned_potential": {"lattice_angstrom": [[12.288, 0.0, 0.0], [0.0, 12.288, 0.0], [0.0, 0.0, 12.288]], "sites_fractional": [["Si", 0.4021, 0.4362, 0.2252], ["O", 0.598, 0.0509, 0.2568], ["O", 0.473, 0.5676, 0.536], ["O", 0.9905, 0.3779, 0.8754], ["O", 0.1663, 0.3844, 0.7645], ["Si", 0.5574, 0.8896, 0.5174], ["O", 0.0885, 0.0632, 0.6259], ["Si", 0.8835, 0.4462, 0.5775], ["O", 0.8109, 0.1145, 0.5509], ["B", 0.8696, 0.0867, 0.8613], ["Si", 0.5902, 0.7498, 0.3199], ["O", 0.2597, 0.0827, 0.7128], ["O", 0.8962, 0.3074, 0.0538], ["B", 0.7134, 0.2393, 0.3633], ["O", 0.6336, 0.392, 0.6518], ["B", 0.5095, 0.6665, 0.9358], ["Si", 0.0766, 0.1896, 0.5948], ["O", 0.3217, 0.5078, 0.705], ["B", 0.0139, 0.9919, 0.2126], ["B", 0.6435, 0.2903, 0.6963], ["B", 0.5009, 0.0684, 0.9737], ["B", 0.3705, 0.3176, 0.9522], ["O", 0.9644, 0.676, 0.0193], ["O", 0.8284, 0.8282, 0.2271], ["Si", 0.9567, 0.4106, 0.9997], ["O", 0.5745, 0.7738, 0.5802], ["O", 0.5776, 0.8596, 0.3912], ["B", 0.6165, 0.0308, 0.1492], ["Si", 0.3021, 0.1818, 0.6329], ["O", 0.4576, 0.0507, 0.386], ["B", 0.3612, 0.2234, 0.2455], ["O", 0.3831, 0.4931, 0.3446], ["O", 0.713, 0.7046, 0.337], ["O", 0.1788, 0.7665, 0.3937], ["O", 0.5395, 0.0618, 0.0772], ["O", 0.1976, 0.2338, 0.5692], ["O", 0.2799, 0.1512, 0.2586], ["Si", 0.3009, 0.6375, 0.69], ["B", 0.5082, 0.1008, 0.3013], ["O", 0.2416, 0.6935, 0.7944], ["O", 0.8663, 0.5061, 0.987], ["O", 0.1063, 0.5717, 0.4251], ["O", 0.3593, 0.507, 0.1238], ["Si", 0.8727, 0.2155, 0.4919], ["Si", 0.4884, 0.538, 0.4101], ["O", 0.0606, 0.4537, 0.0701], ["O", 0.2643, 0.855, 0.9456], ["O", 0.6471, 0.179, 0.4315], ["O", 0.7822, 0.515, 0.6247], ["O", 0.819, 0.6828, 0.9084], ["O", 0.3464, 0.3926, 0.8812], ["O", 0.5589, 0.1192, 0.8936], ["B", 0.1637, 0.0265, 0.6997], ["Si", 0.9988, 0.9161, 0.7616], ["O", 0.9073, 0.1521, 0.9437], ["O", 0.6378, 0.9904, 0.5521], ["O", 0.0328, 0.7281, 0.5468], ["O", 0.9408, 0.8874, 0.6462], ["O", 0.616, 0.5854, 0.682], ["O", 0.8244, 0.2305, 0.3706], ["O", 0.4678, 0.1943, 0.2567], ["O", 0.0214, 0.2481, 0.7], ["Si", 0.2904, 0.7312, 0.9107], ["Si", 0.6763, 0.1759, 0.8825], ["Si", 0.8252, 0.9212, 0.1354], ["O", 0.3854, 0.1328, 0.5448], ["Si", 0.2161, 0.046, 0.223], ["O", 0.4366, 0.9433, 0.5403], ["O", 0.0023, 0.1998, 0.4878], ["B", 0.0794, 0.5058, 0.1678], ["O", 0.6284, 0.1945, 0.6392], ["O", 0.3519, 0.708, 0.1815], ["O", 0.0532, 0.9214, 0.4614], ["O", 0.5135, 0.6543, 0.3599], ["O", 0.0113, 0.4845, 0.2542], ["O", 0.0438, 0.8902, 0.2543], ["O", 0.0875, 0.0746, 0.2121], ["O", 0.7629, 0.0897, 0.8292], ["O", 0.1665, 0.5755, 0.1829], ["Si", 0.6783, 0.1155, 0.546], ["Si", 0.525, 0.6568, 0.6202], ["Si", 0.9896, 0.5506, 0.3666], ["Si", 0.037, 0.3681, 0.7539], ["O", 0.8621, 0.8238, 0.4483], ["O", 0.982, 0.4524, 0.6672], ["O", 0.6722, 0.31, 0.2899], ["B", 0.4367, 0.7797, 0.1601], ["Si", 0.2795, 0.6119, 0.1241], ["O", 0.4197, 0.8664, 0.0945], ["B", 0.6769, 0.4954, 0.6553], ["O", 0.3921, 0.2465, 0.018], ["O", 0.234, 0.6594, 0.579], ["B", 0.8796, 0.6133, 0.9733], ["O", 0.9177, 0.4865, 0.457], ["O", 0.1315, 0.9368, 0.7559], ["O", 0.3509, 0.2854, 0.6999], ["B", 0.5966, 0.3894, 0.2989], ["Si", 0.9683, 0.8423, 0.5265], ["O", 0.9425, 0.0225, 0.811], ["B", 0.4226, 0.043, 0.4901], ["O", 0.7328, 0.2196, 0.9949], ["O", 0.255, 0.9987, 0.107], ["Si", 0.909, 0.7759, 0.9464], ["O", 0.5414, 0.7741, 0.1999], ["O", 0.709, 0.9781, 0.1171], ["O", 0.5317, 0.4143, 0.2121], ["O", 0.4244, 0.7237, 0.9079], ["Si", 0.3345, 0.9365, 0.0234], ["O", 0.2288, 0.9602, 0.3246], ["O", 0.3308, 0.3273, 0.2283], ["O", 0.4049, 0.0181, 0.9476], ["Si", 0.1417, 0.6808, 0.4884], ["O", 0.8618, 0.8751, 0.0169], ["O", 0.4199, 0.693, 0.6896], ["Si", 0.2956, 0.3918, 0.7572], ["B", 0.8444, 0.2254, 0.0003], ["O", 0.9832, 0.8182, 0.8478], ["O", 0.9141, 0.012, 0.1706], ["O", 0.5897, 0.6162, 0.9647], ["Si", 0.8348, 0.7557, 0.3365], ["O", 0.5857, 0.4478, 0.3947], ["O", 0.9252, 0.6605, 0.3307], ["O", 0.2489, 0.6461, 0.001], ["O", 0.8437, 0.3214, 0.5652], ["O", 0.6634, 0.2828, 0.8053], ["Si", 0.1279, 0.8829, 0.3588]]}, "structure_after_r2scan": {"lattice_angstrom": [[12.467, 0.127, -0.224], [0.127, 12.222, -0.086], [-0.224, -0.086, 12.168]], "sites_fractional": [["Si", 0.3972, 0.4273, 0.2306], ["O", 0.5768, 0.0325, 0.2778], ["O", 0.5138, 0.5833, 0.5187], ["O", 0.991, 0.3964, 0.8683], ["O", 0.1631, 0.4148, 0.756], ["Si", 0.5661, 0.8791, 0.5483], ["O", 0.0836, 0.0686, 0.6408], ["Si", 0.8772, 0.4516, 0.5644], ["O", 0.8212, 0.1129, 0.5564], ["B", 0.8649, 0.0988, 0.8636], ["Si", 0.5871, 0.7495, 0.3325], ["O", 0.2541, 0.0779, 0.7316], ["O", 0.9006, 0.3287, 0.0497], ["B", 0.7123, 0.2171, 0.3593], ["O", 0.6478, 0.3764, 0.6485], ["B", 0.4959, 0.5866, 0.9357], ["Si", 0.0782, 0.1922, 0.598], ["O", 0.333, 0.4937, 0.6764], ["B", 0.0114, 0.9962, 0.1969], ["B", 0.6459, 0.2784, 0.7004], ["B", 0.4977, 0.07, 0.9868], ["B", 0.3783, 0.3519, 0.9537], ["O", 0.9477, 0.6995, 0.0147], ["O", 0.8287, 0.8334, 0.2117], ["Si", 0.9569, 0.4294, 0.9924], ["O", 0.5999, 0.772, 0.6217], ["O", 0.5368, 0.8226, 0.43], ["B", 0.5995, 0.032, 0.1689], ["Si", 0.298, 0.1755, 0.6544], ["O", 0.4626, 0.0372, 0.4244], ["B", 0.3536, 0.2139, 0.2445], ["O", 0.399, 0.4965, 0.3474], ["O", 0.7146, 0.7562, 0.3542], ["O", 0.1803, 0.772, 0.3806], ["O", 0.52, 0.064, 0.0972], ["O", 0.2002, 0.2242, 0.5752], ["O", 0.2851, 0.1414, 0.1973], ["Si", 0.3119, 0.6257, 0.6723], ["B", 0.4956, 0.086, 0.332], ["O", 0.2537, 0.6637, 0.7845], ["O", 0.8634, 0.5231, 0.9788], ["O", 0.0981, 0.5802, 0.4218], ["O", 0.3483, 0.5031, 0.1321], ["Si", 0.8754, 0.2108, 0.4892], ["Si", 0.5166, 0.5291, 0.3987], ["O", 0.0607, 0.475, 0.0622], ["O", 0.2964, 0.8388, 0.9054], ["O", 0.6534, 0.1634, 0.4347], ["O", 0.7712, 0.5151, 0.6078], ["O", 0.798, 0.6983, 0.9056], ["O", 0.339, 0.4236, 0.8827], ["O", 0.5626, 0.121, 0.9179], ["B", 0.1568, 0.0284, 0.7175], ["Si", 0.9892, 0.9292, 0.7611], ["O", 0.9076, 0.1715, 0.9392], ["O", 0.6571, 0.9751, 0.5518], ["O", 0.0469, 0.7481, 0.5402], ["O", 0.9473, 0.904, 0.6363], ["O", 0.6151, 0.5652, 0.7], ["O", 0.8225, 0.2129, 0.3658], ["O", 0.4476, 0.1808, 0.2954], ["O", 0.0288, 0.2641, 0.6974], ["Si", 0.3058, 0.7074, 0.9], ["Si", 0.6733, 0.1801, 0.8984], ["Si", 0.8139, 0.937, 0.1329], ["O", 0.39, 0.129, 0.578], ["Si", 0.216, 0.0349, 0.1862], ["O", 0.4588, 0.9453, 0.5903], ["O", 0.004, 0.1966, 0.4872], ["B", 0.0773, 0.5242, 0.1635], ["O", 0.6381, 0.1789, 0.6451], ["O", 0.3539, 0.7091, 0.1889], ["O", 0.0762, 0.9393, 0.4582], ["O", 0.5653, 0.6208, 0.3238], ["O", 0.0064, 0.5029, 0.2441], ["O", 0.0394, 0.8993, 0.2508], ["O", 0.0892, 0.0676, 0.1725], ["O", 0.7566, 0.0907, 0.8447], ["O", 0.164, 0.5915, 0.1842], ["Si", 0.6909, 0.1031, 0.5502], ["Si", 0.5431, 0.6531, 0.63], ["Si", 0.9816, 0.5619, 0.361], ["Si", 0.037, 0.3875, 0.7471], ["O", 0.8841, 0.8574, 0.4322], ["O", 0.9731, 0.4658, 0.6586], ["O", 0.662, 0.2758, 0.2783], ["B", 0.4339, 0.7809, 0.1635], ["Si", 0.2777, 0.6162, 0.1285], ["O", 0.4235, 0.8473, 0.0754], ["B", 0.6783, 0.4834, 0.655], ["O", 0.4067, 0.2794, 0.0167], ["O", 0.2432, 0.6605, 0.5634], ["B", 0.8675, 0.6314, 0.9687], ["O", 0.9121, 0.4932, 0.4454], ["O", 0.121, 0.9416, 0.7738], ["O", 0.3374, 0.2802, 0.7268], ["B", 0.5916, 0.3605, 0.2928], ["Si", 0.9865, 0.8654, 0.518], ["O", 0.9343, 0.0397, 0.804], ["B", 0.4339, 0.038, 0.5309], ["O", 0.7383, 0.2329, 0.0048], ["O", 0.2475, 0.9661, 0.0773], ["Si", 0.8846, 0.7952, 0.9399], ["O", 0.5295, 0.7938, 0.2202], ["O", 0.6983, 0.9967, 0.1352], ["O", 0.5205, 0.3897, 0.2097], ["O", 0.4344, 0.6704, 0.9085], ["Si", 0.3425, 0.9214, 0.0006], ["O", 0.2305, 0.9641, 0.3002], ["O", 0.324, 0.3216, 0.2422], ["O", 0.4084, 0.0177, 0.9453], ["Si", 0.1457, 0.6895, 0.4776], ["O", 0.8356, 0.8975, 0.0069], ["O", 0.4271, 0.6831, 0.6783], ["Si", 0.291, 0.4014, 0.7562], ["B", 0.8475, 0.2436, 0.0006], ["O", 0.9555, 0.832, 0.8404], ["O", 0.908, 0.0219, 0.1667], ["O", 0.5524, 0.5085, 0.9631], ["Si", 0.8376, 0.7803, 0.3323], ["O", 0.5933, 0.419, 0.3914], ["O", 0.9142, 0.6725, 0.3313], ["O", 0.2512, 0.6514, 0.0024], ["O", 0.8475, 0.3242, 0.5519], ["O", 0.6513, 0.2789, 0.8122], ["Si", 0.1344, 0.8929, 0.348]]}, "run_times": ["r²SCAN and HSE06 on the channel's crystal in our DFT code (8 atoms): 8 s on 16 vCPUs (Intel Xeon).", "melt, quench and vibrations of the glass with PET-MAD, 6 runs (126 atoms): 2,717 to 3,313 s each on 4 vCPUs (AMD EPYC).", "r²SCAN relaxation of the glass in our DFT code, 6 runs (126 atoms): 132 to 753 s each on 16 vCPUs (AMD EPYC, Intel Xeon).", "levels of the glass in our DFT code, once with HSE06 and twice with dielectric-dependent PBE0, 6 runs (126 atoms): 256 to 640 s each on 16 vCPUs (AMD EPYC, Intel Xeon).", "melt and quench of the insulator on the channel with PET-MAD, 10 runs (292 atoms): 776 to 1,796 s each on 16 vCPUs (AMD EPYC, Intel Xeon).", "r²SCAN relaxation of the stack in our DFT code, 10 runs (388 atoms): 142 to 260 s each on 16 vCPUs (AMD EPYC, Intel Xeon)."]}